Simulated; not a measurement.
{"formula": "Mg2InVO6", "space_group": "R3", "property": "spin–orbit splittings at the band edges", "method": {"name": "r²SCAN with spin–orbit coupling", "program": "dft", "known_error": "In our tests on 11 semiconductors with no atom heavier than tellurium, r²SCAN's split-off energies were typically 5% under the measured ones (in Carrier and Wei, arXiv:cond-mat/0403409), while its gaps are usually too narrow, and its spin splittings have had only one test against measurement (Sakano et al., arXiv:1205.3005)."}, "notes": ["The bands, and so the gap, were made self-consistent with spin–orbit coupling, with no atom moved.", "Coordinates of k are in the reciprocal axes of the conventional cell.", "The remaining notes are on the crystal's structure and ground state.", "In our tests on thirteen oxides of pentavalent V, the gap in r²SCAN was from 13% narrower than the measured one to 30% wider, and more often wider."], "values": {"r²SCAN_gap_without_the_coupling_eV": 2.19, "r²SCAN_gap_with_the_coupling_eV": 2.18, "valence_top_at": "near k = (0, 0, 0.75)", "conduction_bottom_at": "zone-boundary point k = (0, 0, 1.5)", "valence_spin_splitting_meV": 18, "conduction_spin_splitting_meV": 0, "conduction_spin_splitting_coefficient_α_eV_Å": "under 0.05"}, "structure": {"cell": {"a": 5.16, "c": 13.819}, "sites": [["Mg", "3a", 0, 0, 0], ["Mg", "3a", 0, 0, 0.4955], ["In", "3a", 0, 0, 0.7158], ["V", "3a", 0, 0, 0.2069], ["O", "9b", 0.0104, 0.3711, 0.9304], ["O", "9b", 0.0117, 0.7209, 0.1054]], "relaxed_in": "r²SCAN", "starting_structure": "a calculated one from the Alexandria database"}, "ground_state": {"method": "r²SCAN", "program": "dft", "energy_above_hull_meV_per_atom": 102, "magnetic_order": "none"}, "notes_on_the_results": {"notes": ["Without the coupling, neither edge is a threefold level that lies clear of the other bands, so no split-off energy is given.", "Spins at the valence edge: the band's two branches lie 18 meV apart, with their spins along [0 0 1]. The edge is a valley away from the k-points at which time reversal makes them meet, so it has no linear coefficient. Of such points the band comes nearest to the edge at the zone-boundary point k = (0, 0, 1.5), 56 meV lower, near which its branches part by 2αk, with α of 0.16 eV Å along [0 0 1] and next to nothing across it.", "Spins at the conduction edge: the band's two branches lie within 1 meV of each other. Near the zone-boundary point k = (0, 0, 1.5) they have no splitting that is linear in k, or one with a coefficient under 0.05 eV Å. The fit gives about 0.020, which is too small to be resolved here."]}, "run_times": {"this_property": ["r²SCAN+SOC single point with band energies (10 atoms, 98 k-points, with a search for the band edges over many further k-points): 14 s on 16 vCPUs (AMD EPYC)."]}}